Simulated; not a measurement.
{"formula": "Ge2MoF8", "space_group": "P-1", "property": "magnetic ordering temperature, exchange couplings and magnons", "method": {"name": "r²SCAN+U+rVV10 (U = 2.7 eV on Mo) fit to collinear orders' energies, with a classical Monte Carlo", "program": "The DFT code and UppASD 6.0.2", "known_error": "On oxides and fluorides with a U it was mostly too low, and came within a quarter of the measured ordering temperature for 7 of 9 in our first test but only 1 of 11 in a second, where it gave 0.1 to 2 times the measured one, and it was far too high for a ferromagnetic iodide."}, "notes": ["These values belong to the calculated collinear order, which may well not be the real one, and another order would have others.", "The couplings are from the energies of collinear orders, with the relaxed crystal held. 14 runs were made, in cells of up to 22 atoms. The k-meshes have 32 to 48 points.", "The model leaves out anisotropy, which can hold a collinear order against a small gain.", "The Curie–Weiss temperature is much rougher than an ordering temperature, and can have the wrong sign where couplings compete.", "A coupling's neighbours are the number of such pairs that an atom of its first site has, on average.", "With the same couplings, quantum spins S would have mean-field and Curie–Weiss temperatures (S + 1)/S times as large as these classical ones.", "With a U the couplings and magnons may still be too strong. Classical spins order too low, which can hide that in the temperature.", "The remaining notes are on the crystal's structure and ground state.", "r²SCAN+U+rVV10 can choose the wrong magnetic order, or give one to a crystal that really has none."], "caution": "Some of these results are doubtful; see the notes after them.", "values": {"curie_temperature_K": null, "mean_field_temperature_K": null, "curie_weiss_temperature_K": 0.98, "model_keeps_the_order": false, "magnon_bandwidth_meV": null, "mean_spins_with_what_they_induce_μB": {"Mo": 2.0}, "chief_couplings": [{"pair": "Mo–Mo", "distance_Å": 4.92, "neighbours": 2, "J_meV": 0.01}, {"pair": "Mo–Mo", "distance_Å": 5.3, "neighbours": 2, "J_meV": 0.15}, {"pair": "Mo–Mo", "distance_Å": 6.5, "neighbours": 2, "J_meV": 0.01}, {"pair": "Mo–Mo", "distance_Å": 6.83, "neighbours": 2, "J_meV": -0.02}, {"pair": "Mo–Mo", "distance_Å": 7.08, "neighbours": 2, "J_meV": -0.03}, {"pair": "Mo–Mo", "distance_Å": 7.25, "neighbours": 2, "J_meV": 0.0}, {"pair": "Mo–Mo", "distance_Å": 7.7, "neighbours": 2, "J_meV": 0.0}]}, "structure": {"cell": {"a": 4.921, "b": 5.304, "c": 6.498, "alpha": 75.03, "beta": 72.01, "gamma": 87.57}, "sites": [["Ge", "2i", 0.2868, 0.3976, 0.3298], ["Mo", "1a", 0, 0, 0], ["F", "2i", 0.093, 0.6989, 0.5282], ["F", "2i", 0.1708, 0.6453, 0.086], ["F", "2i", 0.249, 0.144, 0.1287], ["F", "2i", 0.29, 0.0922, 0.7156]], "relaxed_in": "r²SCAN+U+rVV10 (U = 2.7 eV on Mo)", "starting_structure": "a calculated one from the Alexandria database"}, "ground_state": {"method": "r²SCAN+U+rVV10", "program": "dft", "energy_above_hull_meV_per_atom": 106, "magnetic_order": "ferromagnetic", "kind_of_order_is_decided_in_this_method": false}, "notes_on_the_results": {"notes": ["They are fitted to E = −Σ J e·e over pairs of unit vectors, so a positive J favours parallel spins. There are 7 couplings, out to 7.7 Å, which take in those of longer bonds. The fit has no separate term for one bond within that reach, at 7.39 Å, so its coupling is either missing or taken in by others. They have as many terms as there are energies, so nothing tests the fit. One of the orders lies 0.08 meV per spin below the calculated order.", "All of one atom's couplings add up to: Mo +0.25 meV.", "Cooled in UppASD, the model ends in another collinear order, 0.08 meV per spin below this order. That gain is 38.2% of the cooled state's energy. In that state the Mo–Mo pairs at 6.83 Å that are parallel in this order have a mean cosine of −1.00, and the Mo–Mo pairs at 7.08 Å that are parallel in this order have a mean cosine of −1.00.", "In a classical Monte Carlo (UppASD) the cooled state orders at 0.94 K, against 1.6 K in mean field. Since that state isn't the collinear order that was calculated, neither of its temperatures is given as a value.", "The remaining notes are on the crystal's structure and ground state.", "The crystal's relaxation moved far from the starting structure.", "The magnetic order is undecided, since the lowest states are too close to rank with confidence.", "The gap depends on the order: in r²SCAN+U+rVV10 and on the same k-points, another state, with opposed spins and no net moment, has a gap that is 0.14 eV wider.", "The gap in r²SCAN+U+rVV10 may be too narrow, but a U on Mo or W can also open a gap in a crystal that is really a metal."]}, "run_times": {"this_property": ["r²SCAN+U+rVV10 single point, 14 runs (22 atoms, spin-polarised): from 9 s (36 k-points) to 15 s (48 k-points) on 16 vCPUs (AMD EPYC), summing to 2.6 min.", "UppASD, classical Heisenberg Monte Carlo temperature scan with the model's ground state (1 spin and 7 couplings per cell, supercells of some thousands of spins): 31 s on 16 vCPUs (AMD EPYC).", "Together these used 50 vCPU-minutes."]}}